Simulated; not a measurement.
{"formula": "GaAl3N4", "space_group": "Pmn2_1", "property": "point defect", "of": {"defect": "Si on Ga's site"}, "method": {"name": "r²SCAN supercell at one k-point, searched from several starting structures in PBEsol, corrected for its size, and set against HSE06's band edges", "program": "VASP 6.6.1, with our DFT code for the band edges and the permittivity, and pydefect 0.10.1 for the correction", "known_error": "Twenty donors' levels were 0.15 eV from measured ones on average, but the seven deeper than 0.1 eV were 0.4 off and the worst 1.4; formation energies were 0.5 eV off for Schottky and Frenkel pairs, nearly all in halides, and a like calculation of neutral oxygen vacancies was 0.8 eV off."}, "notes": ["Charges from +1 to −1 were calculated, in a supercell of 64 atoms whose images lie 9.7 Å apart. There, at one mean-value k-point, away from Γ, VASP relaxed eight defect structures with PBEsol, and then, with r²SCAN, the best at each charge that the defect held. A relaxation stops, often at its first step in the second functional, once it is predicted to gain under 4 meV more in the first or 8 meV in the second, and that gain is counted. One that runs out of steps may have up to 50 meV left. The size correction (after Kumagai and Oba) uses a static permittivity of 8.1 to 9.4 by axis.", "The remaining notes are on the crystal's structure and ground state.", "The gap in r²SCAN is typically 20 to 30% too narrow, by our tests."], "caution": "Some of these results are doubtful; see the notes after them.", "structure": {"cell": {"a": 6.248, "b": 5.41, "c": 5.039}, "sites": [["Ga", "2a", 0, 0.1661, 0], ["Al", "2a", 0, 0.8314, 0.4996], ["Al", "4b", 0.2499, 0.3339, 0.4995], ["N", "2a", 0, 0.1651, 0.3899], ["N", "2a", 0, 0.8248, 0.876], ["N", "4b", 0.2444, 0.6631, 0.3758]], "relaxed_in": "r²SCAN", "starting_structure": "a calculated one from the Alexandria database"}, "values": {"host_band_gap_eV": 4.96, "stable_charges": [1, 0], "transition_levels": [{"charges": "+1/0", "above_valence_band_eV": 4.91, "below_conduction_band_eV": 0.06, "kind": "shallow donor"}], "formation_energy_with_fermi_level_at_valence_band_top_eV": {"+1": -2.59, "0": 2.32}, "formation_energy_with_fermi_level_in_mid_gap_eV": -0.11, "growth_for_these_energies": {"favours_the_defect": "most", "chemical_potentials_from_elements_at_0_K_eV": {"Si": -1.25, "Ga": 0.0}, "in_equilibrium_with": ["elemental Ga", "solid AlN from the Materials Project", "solid Si₃N₄ from the Materials Project"]}}, "ground_state": {"method": "r²SCAN", "program": "our DFT code", "energy_above_hull_meV_per_atom": 2, "magnetic_order": "none"}, "notes_on_the_results": {"notes": ["Aligned by the mean electrostatic potential, HSE06's valence-band top lies 0.64 eV below r²SCAN's, and its conduction-band bottom 0.12 eV above r²SCAN's, whose gap is 4.20 eV with the supercell's settings. Unless it is said below, a deep level stays put while those edges move, so its depth changes by that edge's shift.", "The level (+1/0) is shallow: no deeper state of its electron was found by a search that began in PBEsol, and a hydrogen-like model with a calculated band mass of 0.3 free-electron masses binds it by roughly 0.056 eV.", "At a charge of +1, it has 4 N at 1.78 Å, where Ga had 4 N at 1.95 Å.", "These energies put the crystal 2 meV per atom above its competing phases of other formulas, which is within the functional's error, so it is taken as level with them, which narrows the chemical potentials' range or fixes them.", "With the Fermi level at the valence-band top, the formation energy is 8.24 eV at a charge of −1. By these runs that charge is never stable, and in a larger cell the defect may not keep it.", "N₂ is taken as no richer than at 1000 K and 1 bar, and all else is at 0 K. With the Fermi level less than 2.59 eV above the valence-band top its energy is below zero, so it would form until it had pushed the Fermi level back.", "Only the nearest neighbours are listed, so longer bonds may be left out. HSE06 often makes so wide a gap too narrow, by a few tenths of an eV or, in the widest, by over 2 eV, so levels may lie further from one edge or both than is given, and one just inside the true gap may be missed. The edges' error also passes into the formation energies of charged states, and of those with a shallow or localised carrier."]}, "run_times": {"this_property": ["Our DFT code, r²SCAN single point (16 atoms, 54 k-points): 5 s on 4 vCPUs (AMD EPYC).", "Our DFT code, HSE06 single point (16 atoms, 36 k-points): 19 s on 16 vCPUs (AMD EPYC).", "Our DFT code, r²SCAN single point with band energies (16 atoms, 108 k-points, bands at 4 k-points): 7 s on 4 vCPUs (AMD EPYC).", "Our DFT code, r²SCAN DFPT Γ-point phonons, permittivity and Born charges with their ground state (16 atoms, 54 k-points, further k-points of its own for the field's response): 25 s on 16 vCPUs (AMD EPYC).", "pydefect, finite-size charge corrections, 10 runs: 2 to 3 s each on 4 vCPUs (AMD EPYC), summing to 25 s.", "Its runs, timed or not, include those on the perfect crystal, and any on an element, but not those behind its hull of competing phases."]}}